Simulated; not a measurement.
{"formula": "Na2ZnBe2O4", "space_group": "C2/m", "property": "relaxed structure and formation energy", "method": {"name": "r²SCAN", "program": "dft", "known_error": "On oxides and halides in our tests, it missed measured formation enthalpies by 0.07 eV per atom and volumes by 1% on average. Its competing phases and elements may have used any of our builds. Put on one zero, their energies agreed within 0.13 meV per atom in nine of ten, but about one magnetic run in fifty ended in another state."}, "notes": ["A learned potential took the relaxation's first steps, and DFT finished it. No distortion of lower symmetry was looked for, except any that an order of spins or orbitals brings, so the crystal may be unstable against one.", "The hull is built from a list of measured and predicted phases of these elements, in the same method. Most of those were relaxed by a learned potential and then loosely by DFT, which in a few left the potential's cell as it was.", "A label such as O1 counts that element's sites, in the structure's order.", "The formation energy is relative to bcc Na, hcp Zn, hcp Be and O₂ molecules.", "Our list of phases has no other structure of this formula, so none was compared.", "The gap in r²SCAN is typically 20 to 30% too narrow, by our tests."], "values": {"formation_energy_eV_per_atom": -2.122, "energy_above_hull_meV_per_atom": 64, "cohesive_energy_eV_per_atom": 4.63, "band_gap_eV": 3.09, "gap_is_direct": true, "least_direct_gap_eV": 3.09, "density_g_per_cm3": 3.61, "volume_Å3_per_atom": 9.88, "magnetic_order": "none", "dimensions_of_bonding": 3, "is_polar": false, "nearest_neighbours_Å": {"Be–O": 1.59, "Zn–O": 2.03, "Na–O": 2.42}, "neighbours": {"Na": "7 O (6 at 2.42 to 2.58 and 1 at 2.96 Å), 3 Na (1 at 2.67 and 2 at 2.88 Å), 3 Be (2 at 2.79 and 1 at 2.80 Å) and 1 Zn at 2.79 Å [1 more O at 3.23 Å]", "Zn": "6 O (4 at 2.03 and 2 at 2.38 Å) [ZnO₆ octahedron, uneven bonds, angles 76 to 104°]", "Be": "4 O (1 at 1.59, 2 at 1.69 and 1 at 1.70 Å) [BeO₄ tetrahedron, angles 98 to 117°]", "O1": "3 Be (2 at 1.69 and 1 at 1.70 Å), 1 Zn at 2.38 Å and 3 Na (2 at 2.44 and 1 at 2.96 Å)", "O2": "1 Be at 1.59 Å, 2 Zn at 2.03 Å and 4 Na (2 at 2.42 and 2 at 2.58 Å)"}, "shortest_distances_of_other_pairs_Å": {"Be–Be": 2.22, "Zn–Be": 2.56, "Zn–Zn": 2.88}, "lowest_mixture_of_other_formulas": [{"formula": "Na2Zn2O3", "space_group": "P4_32_12", "share_of_atoms": 0.389, "formation_energy_eV_per_atom": -1.585, "structure_is_from": "the Materials Project"}, {"formula": "BeO", "space_group": "P6_3mc", "share_of_atoms": 0.333, "formation_energy_eV_per_atom": -2.978, "structure_is_from": "the Materials Project"}, {"formula": "Na2BeO2", "space_group": "P2_1/c", "share_of_atoms": 0.278, "formation_energy_eV_per_atom": -2.075, "structure_is_from": "the Materials Project"}], "energy_above_that_mixture_meV_per_atom": 64}, "structure": {"cell": {"a": 11.819, "b": 2.883, "c": 5.792, "beta": 115.7}, "sites": [["Na", "4i", 0.1194, 0, 0.5342], ["Zn", "2a", 0, 0, 0], ["Be", "4i", 0.3248, 0, 0.0173], ["O", "4i", 0.2221, 0, 0.1504], ["O", "4i", 0.469, 0, 0.2125]], "relaxed_in": "r²SCAN", "before_relaxation": {"source": "a calculated one from the Alexandria database", "space_group": "C2/m", "cell": {"a": 12.089, "b": 2.914, "c": 5.989, "beta": 117.57}, "sites": [["Na", "4i", 0.1195, 0, 0.5356], ["Zn", "2a", 0, 0, 0], ["Be", "4i", 0.3248, 0, 0.0178], ["O", "4i", 0.225, 0, 0.1483], ["O", "4i", 0.4709, 0, 0.2109]]}}, "notes_on_the_results": {"notes": ["Through its 7 O, Na shares faces with 3 Na and 1 Zn, edges with 4 Na, 1 Zn and 3 Be, and corners with 6 Zn and 7 Be. Through its 6 O, Zn shares faces with 2 Na, edges with 2 Na, 2 Zn and 4 Be, and corners with 12 Na and 2 Be. Through its 4 O, Be shares edges with 3 Na, 2 Zn and 2 Be, and corners with 7 Na, 1 Zn and 2 Be (Be–O–Be 117°).", "No moments survive from a start with parallel spins.", "The band gap is direct, at Γ."]}, "run_times": {"relaxation_and_ground_state": ["The learned potential PET-MAD, first guess at the structure, which DFT may not use (9 atoms): 11 s on 4 vCPUs (Intel Xeon).", "r²SCAN single point, 2 runs (9 atoms): 11 s (450 k-points) and 15 s (108 k-points, spin-polarised) on 4 vCPUs (Intel Xeon).", "r²SCAN relaxation (9 atoms, 108 k-points, 6 steps): 11 s on 4 vCPUs (Intel Xeon).", "r²SCAN single point with band energies, 2 runs (9 atoms, 108 k-points): 6 s (bands at 5 k-points) and 10 s (bands at 182 k-points) on 4 vCPUs (Intel Xeon).", "Together these used 4.3 vCPU-minutes."]}}